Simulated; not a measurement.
{"formula": "Pt12ZnSb3", "space_group": "P4/mmm", "property": "electric field gradients and quadrupole couplings", "method": {"name": "r²SCAN", "program": "dft", "known_error": "These runs use's own PAW data, which differ from the ground state's."}, "notes": ["The gradients are for atoms at rest. Vzz is the tensor's principal value of largest size. A coupling is the size of eQVzz/h, for the isotope's tabulated quadrupole moment Q (Stone, IAEA, INDC(NDS)-0833, 2021). A site's number counts its element's sites in the structure's order.", "Spin–orbit coupling is left out, which can move the gradients at and beside Pt and Sb. In our tests it moved some heavy elements' by next to nothing, and Bi's in Bi₂Se₃ by over half."], "caution": "Some of these results are doubtful; see the notes after them.", "structure": {"cell": {"a": 4.021, "c": 16.027}, "sites": [["Pt", "1a", 0, 0, 0], ["Pt", "1b", 0, 0, 0.5], ["Pt", "2g", 0, 0, 0.2513], ["Pt", "4i", 0, 0.5, 0.1186], ["Pt", "4i", 0, 0.5, 0.3746], ["Zn", "1c", 0.5, 0.5, 0], ["Sb", "1d", 0.5, 0.5, 0.5], ["Sb", "2h", 0.5, 0.5, 0.2355]], "relaxed_in": "r²SCAN", "starting_structure": "a calculated one from the Alexandria database"}, "values": {"sites": {"Pt1": {"Vzz_1e21_V_per_m2": -9.35, "asymmetry": 0.0, "Vzz_axis": "along c"}, "Pt2": {"Vzz_1e21_V_per_m2": -19.1, "asymmetry": 0.0, "Vzz_axis": "along c"}, "Pt3": {"Vzz_1e21_V_per_m2": -20.5, "asymmetry": 0.0, "Vzz_axis": "along c"}, "Pt4": {"Vzz_1e21_V_per_m2": -15.3, "asymmetry": 0.04, "Vzz_axis": "at right angles to c"}, "Pt5": {"Vzz_1e21_V_per_m2": -19.8, "asymmetry": 0.06, "Vzz_axis": "at right angles to c"}, "Zn": {"Vzz_1e21_V_per_m2": 0.31, "asymmetry": 0.0, "isotope": "67Zn", "quadrupole_coupling_size_MHz": 0.915, "highest_NQR_line_MHz": 0.274}, "Sb1": {"Vzz_1e21_V_per_m2": 0.66, "asymmetry": 0.0, "isotope": "121Sb", "quadrupole_coupling_size_MHz": 8.64, "highest_NQR_line_MHz": 2.59}, "Sb2": {"Vzz_1e21_V_per_m2": 1.56, "asymmetry": 0.0, "isotope": "121Sb", "quadrupole_coupling_size_MHz": 20.5, "highest_NQR_line_MHz": 6.16}}}, "ground_state": {"method": "r²SCAN", "program": "dft", "energy_above_hull_meV_per_atom": 81, "magnetic_order": "none"}, "notes_on_the_results": {"notes": ["By Löwdin's projections in the DFT code, Pt2's d orbitals hold 9.10 electrons, and dxy + dx²−y² − (dxz + dyz)/2 − dz² is −0.01, with z along the axis of Vzz; Pt3's d orbitals hold 9.11 electrons, and dxy + dx²−y² − (dxz + dyz)/2 − dz² is −0.02, with z along the axis of Vzz; Pt5's d orbitals hold 9.11 electrons, and dxy + dx²−y² − (dxz + dyz)/2 − dz² is +0.01, with z along the axis of Vzz. These counts move charge from anions to cations, so they compare only between sites with like neighbours, and to about 0.03 electron. A positive imbalance makes Vzz more positive, but uneven p orbitals, which aren't counted, often outweigh it.", "The gradient at Pt1, Pt2, Pt3, Pt4 and Pt5 is what is left of large parts that cancel.", "At Zn, Sb1 and Sb2, a coarser mesh of k-points may change the gradient by up to a quarter, or by 0.04 × 10²¹ V/m² where it is small.", "We haven't compared a gradient at Pt1, Pt2, Pt3, Pt4 and Pt5 with measurement, so the known error doesn't cover it.", "The remaining notes are on the crystal's structure and ground state.", "Spin–orbit coupling takes the ground state's density of states at the Fermi level from 0.41 to 0.31 per eV per atom."]}, "run_times": {"this_property": ["r²SCAN single point with electric field gradients (16 atoms, 726 k-points): 93 s on 4 vCPUs (Intel Xeon).", "r²SCAN single point with electric field gradients on a coarser k-mesh as a check (16 atoms, 324 k-points): 53 s on 4 vCPUs (Intel Xeon).", "r²SCAN single point (16 atoms, 864 k-points): 46 s on 16 vCPUs (Intel Xeon).", "Together these used 22 vCPU-minutes."]}}